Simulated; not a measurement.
{"formula": "Ba2Ca2BiSbO", "space_group": "I4mm", "property": "refractive index and optical absorption", "method": {"name": "r²SCAN with spin–orbit coupling, by independent particles, with the shift that would give HSE06's gap without the coupling, and without excitons, local fields or phonons", "program": "dft", "known_error": "In our tests it missed 15 measured gaps of compounds of Tl, Pb or Bi by 0.4 eV on average, mostly too low, and eight refractive indices were 4% too high."}, "notes": ["Each transition is smeared by 0.1 eV, which limits how well an onset is placed.", "The remaining notes are on the crystal's structure and ground state.", "The ground state's two gaps alone don't show whether spin–orbit coupling has inverted the bands.", "Without spin–orbit coupling, the gap in r²SCAN+rVV10 of a compound of Pb, Bi or Po can be far wider than the real one, as it is in PbTe and Bi₂Te₃.", "With spin–orbit coupling a gap in r²SCAN+rVV10 is usually too narrow, unless the bands are inverted, so it needn't be nearer the real one than the gap without."], "caution": "Some of these results are doubtful; see the notes after them.", "values": {"refractive_index_at_long_wavelengths": 3.04, "electronic_permittivity": 9.22, "refractive_index_at_589_nm": 3.4, "refractive_index_at_589_nm_by_polarisation": {"across c": 3.37, "along c": 3.48}, "birefringence_at_long_wavelengths": 0.389, "birefringence_at_589_nm": 0.119, "abbe_number": null, "onset_of_direct_absorption_at_1_per_μm_eV": 0.49, "onset_above_band_gap_eV": 0.04, "onset_of_direct_absorption_at_10_per_μm_eV": 2.16, "direct_absorption_at_589_nm_per_μm": 8.4, "efficiency_of_an_ideal_solar_cell_0.5_μm_thick_by_direct_absorption_percent": 11.2}, "structure": {"cell": {"a": 4.908, "c": 17.73}, "sites": [["Ba", "2a", 0, 0, 0], ["Ba", "2a", 0, 0, 0.3293], ["Ca", "4b", 0, 0.5, 0.1623], ["Bi", "2a", 0, 0, 0.7914], ["Sb", "2a", 0, 0, 0.5368], ["O", "2a", 0, 0, 0.1616]], "relaxed_in": "r²SCAN+rVV10", "starting_structure": "a calculated one from the Open Quantum Materials Database"}, "ground_state": {"method": "r²SCAN+rVV10", "program": "dft", "energy_above_hull_meV_per_atom": 1, "magnetic_order": "none"}, "notes_on_the_results": {"notes": ["Every transition is moved up by 0.20 eV, which without the coupling would make the least direct gap 0.89 eV, as in HSE06. The coupling narrows r²SCAN's least direct gap by 0.44 eV, to 0.24 eV, which the shift makes 0.45 eV. It narrows r²SCAN's band gap by 0.44 eV, and the same change turns the 0.89 eV in HSE06 into 0.45 eV.", "The absorption at 589 nm is rough: near that height above the edge, a sum on this k-mesh without the coupling is up to 30% off the converged absorption. The absorption that is given below without the coupling is the converged one.", "Some polarisation reaches 1 per μm at 0.45 eV, and at 1.59 eV all of them do, a spread of 1.14 eV. By axis, it is first reached at 0.45 eV across c and 1.59 eV along c.", "Up to 7 eV, the mean ε₂, smoothed, has peaks of 1.7 at 0.7 eV, 8.2 at 2.8 eV and 8.7 at 5.0 eV.", "Light of 589 nm lies above the direct gap, so the index there is the real part of a complex one, which we haven't tested and which can change fast with the wavelength. The mean index rises by 0.1538 from 656 to 486 nm, for an Abbe number of 15.7, which doesn't count, since the crystal absorbs at or near those wavelengths.", "Sunlight (AM1.5G) offers 66.8 mA/cm² above the band gap of 0.45 eV, of which a film 500 nm thick on a mirror, with no reflection at its front, absorbs 62.8. With only the radiative loss of a perfect absorber with that gap, a film's efficiency would be 11.2%.", "Without the coupling, by the same functional and shift, absorption would reach 1 per μm at 0.90 eV, which is 0.01 eV above its band gap of 0.89 eV; the spread between polarisations would be 0.94 eV; at 589 nm the absorption would be 7.3 per μm and the index 3.18; a film's efficiency would be 27.8%.", "The coupling could be strong enough here to have inverted the bands, which this crystal's symmetry wouldn't show. If it has, this isn't an ordinary insulator's spectrum."]}, "run_times": {"this_property": ["r²SCAN single point, 2 runs (7 atoms): 8 s (75 k-points) and 12 s (243 k-points) on 4 vCPUs (AMD EPYC).", "r²SCAN single point with band energies, 2 runs (7 atoms, 100 k-points): 12 s (bands at 3 k-points) and 23 s (bands at 61 k-points) on 4 vCPUs (AMD EPYC).", "HSE06 single point (7 atoms, 64 k-points): 13 s on 16 vCPUs (AMD EPYC).", "r²SCAN+SOC single point with band energies (7 atoms, 64 k-points, with a search for the band edges over many further k-points): 15 s on 16 vCPUs (AMD EPYC).", "r²SCAN+SOC ground state and band symmetries (7 atoms, 6×6×6 k-mesh): 29 s on 16 vCPUs (AMD EPYC).", "r²SCAN+SOC single point with independent-particle optics (7 atoms, 147 k-points, 9,408-point k-mesh for the optics, 116 empty bands): 17 min on 32 vCPUs (AMD EPYC).", "r²SCAN single point with independent-particle optics (7 atoms, 147 k-points, 9,408-point k-mesh for the optics, 58 empty bands): 3.6 min on 16 vCPUs (AMD EPYC).", "r²SCAN single point with independent-particle optics (7 atoms, 147 k-points, 58 empty bands): 2.0 min on 4 vCPUs (AMD EPYC).", "Together these used 11 vCPU-hours."]}}